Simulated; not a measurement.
{"fragment": "CH2CH", "formula": "C2H3", "covered_by": "Al*, 16 in the cell, or 15.8 a nm²", "face": "RhAl(110)", "about": "Part of a network of reactions for the thermal atomic layer deposition of RhAl on itself. The slab was cut from the crystal at rev-vdW-DF2's lattice (a = 2.990 Å), and is 6.4 Å thick, with its lowest 50% of atoms held and Al and Rh outermost. In rev-vdW-DF2 it had the lowest surface energy of 8 endings of 5 low-index faces that aren't polar, each in its smallest cell, at chemical potentials midway between those of the film's equilibria with its two neighbouring solids. In rev-vdW-DF2's tests of this slab with Cl, CO and an adatom, a finer k-mesh than the energies' moved an energy of adsorption by up to 0.04 eV (2.3%), a wider cell (where the site was the same) by 0.009 eV (0.5%), and more held layers by 0.06 eV (3.7%), where the percentages are of those energies' mean size.", "method": "Plane-wave PAW DFT in our DFT code. rev-vdW-DF2 made the structures and vibrations, from starts that learned potentials proposed, and r²SCAN+rVV10, optB88-vdW and RPBE are single points on those structures. optB88-vdW is close kin to rev-vdW-DF2, so their agreement shows little. RPBE has no dispersion, so it binds large fragments too weakly, to the slab and to each other. A star marks what is adsorbed. Energies are electronic, with no zero-point energy unless they say so. PET-MAD ran with D3 dispersion. The slab is Al32Rh32, with its lowest 32 atoms held, in a cell of 1.01 nm² by 25 Å, with a dipole correction. Its k-mesh is 2×2 shifted for structures and 3×3 for energies, which are extrapolated from a Gaussian smearing of 0.2 eV. Each energy had a search for lower electronic states. rev-vdW-DF2's also tested for a magnet, and the other methods have spin only where it found one. In a bond or a structure the slab's atoms are marked (s) and the layer's (l), and z is from the slab's highest atom under the layer alone. Atoms count as bonded within 1.22 times the sum of their covalent radii plus 0.1 Å, and hollows of different stacking aren't told apart. Wavenumbers are with the slab held still, so by the reduced mass the stretch of a bond to one of its atoms is too low, by up to about half where that atom is much the lighter. The layer is held still too, so the stretch of a heavy atom's bond to one of its light atoms can be several times too low. The layer serves as the surface. Its atoms stay near their places in the lowest arrangement found in which all touch the slab, and none of the slab's moves by over about 1.8 Å. Each energy is taken against that layer alone. Whatever the equation names is added to the whole layer. Whether such a layer would form, or last at a process's temperature, isn't tested here.", "the_layer_alone_in_rev-vdW-DF2": {"copies_by_their_bonds": {"Al to 1 Al and 1 Rh": 4, "Al to 1 Al and 2 Rh": 4, "Al to 2 Al and 1 Rh": 4, "Al to 2 Al": 2, "Al to 2 Al and 2 Rh": 2}, "contacts_of_bonding_length_between_copies": {"Al–Al": 48}}, "known_errors": ["Against 9 binding energies of H, O and small molecules on Ru, Rh and Ir, derived from measurements, the mean absolute error was 0.33 eV (29% of the mean size) in rev-vdW-DF2, 0.49 (43%) in r²SCAN+rVV10, 0.33 (29%) in optB88-vdW and 0.29 (25%) in RPBE. In rev-vdW-DF2, all of them were too strong. RPBE's error is mostly that of NH₃ and two alkanes, which it binds too weakly or not at all. In rev-vdW-DF2, 7 differences between them of over 0.2 eV (0.61 on average) were 25% off, and 100% had the right sign. So rev-vdW-DF2 missed our pass mark (0.2 eV and 25%, with differences under 50% off and 85% right in sign). Trends between faces are barely tested. No measured case had a halogen, a precursor or a large ligand, or was on Mo or a compound.", "That check is of clean faces. Among spectators only two values were checked, water's binding among O on Ru and CO's barrier to burning among O on Rh (with 0.44 of a layer, against the measured 0.5), and the mean absolute error was 0.18 eV (20% of the mean size) in rev-vdW-DF2, 0.33 (37%) in r²SCAN+rVV10, 0.18 (21%) in optB88-vdW and 0.27 (30%) in RPBE. These are too few for a pass.", "A lower arrangement may exist. A fragment that is no step's reactant has seldom had such a start.", "Of 161 random states and tops on covered faces, a search twice as long from another seed found one lower by over 0.1 eV for 29 (18%), by 1.12 eV at most, and only a higher one for 25. It found one for 1 of the 2 that had none.", "In 14 random cases with no spin in the narrower cells, VASP's r²SCAN+rVV10 gave the saddles' heights over their two ends within 0.008 eV of this program's on average (1.0% of their mean size), and 0.04 eV at worst."], "search": "The learned potential PET-MAD relaxed 40 starts, and then 16 changes to the lowest. Another learned potential relaxed the lowest again, with more starts. DFT relaxed 5 of the proposed structures.", "reaction": "2 CH4(g) → CH2CH* + 2.5 H2(g)", "its_energy_eV": {"covered": {"rev-vdW-DF2": 2.16, "r²SCAN+rVV10": 2.49, "optB88-vdW": 2.03, "RPBE": 2.83, "range": "0.80 eV, 34% of their mean size (0.46 eV without RPBE)", "signs": "agree"}, "clean": {"rev-vdW-DF2": 2.01, "r²SCAN+rVV10": 2.16, "optB88-vdW": 2.09, "RPBE": 2.74}}, "rise_from_the_clean_face_eV": {"rev-vdW-DF2": 0.14, "r²SCAN+rVV10": 0.33, "optB88-vdW": -0.06, "RPBE": 0.09, "range": "0.39 eV, 252% of their mean size (0.39 eV without RPBE)", "signs": "differ"}, "in_rev-vdW-DF2": {"bonded": "C to 2 Al; C to 1 Al", "bonded_on_the_clean_face": "C to 1 Al and 2 Rh; C to 1 Rh", "bonds_to_the_slab_Å": {"C1–Al(l)": [1.99, 2.04], "C3–Al(l)": [1.99]}, "own_bonds_Å": {"C1–H2": 1.11, "C1–C3": 1.54, "C3–H4": 1.1, "C3–H5": 1.1}, "bader_charge_e": -1.99, "bader_charges_e": {"C1": -1.34, "H2": -0.01, "C3": -0.63, "H4": -0.01, "H5": -0.0}, "work_function_eV": {"the_layer_alone": 4.21, "with_it": 4.23}, "structure_Å": "C1 0.00 0.00 3.82; H2 0.89 0.17 4.46; C3 -1.24 -0.43 4.62; H4 -1.14 -1.43 5.07; H5 -1.46 0.28 5.43; Al(l) 0.58 -1.02 2.15; Al(l) -0.26 1.48 2.52; Al(l) -2.58 -0.42 3.16"}, "doubts": ["Some of these results are doubtful; see the notes after them."], "notes_on_the_results": {"doubts": ["CH2CH* moves distant atoms of the slab or the layer by up to 0.7 Å, so its energy may include a change of the face itself."]}, "run_times": ["a search for a fragment's layers with the learned potential PET-MAD (84 atoms): 952 s on 16 vCPUs (AMD EPYC).", "anneals by molecular dynamics, and relaxations with a learned potential, and not DFT (80 atoms): 127 s on one shared H100.", "relaxations with a learned potential, and not DFT, 2 runs (80 to 85 atoms): 1 to 10 s each on one shared H100.", "rev-vdW-DF2 relaxation of a slab in our DFT code, 8 runs (80 to 85 atoms): 39 to 187 s each on 16 vCPUs (AMD EPYC, Intel Xeon).", "rev-vdW-DF2 single point on a slab in our DFT code, with a search for lower electronic states, 4 runs (80 to 85 atoms): 18 to 326 s each on 16 vCPUs (AMD EPYC, Intel Xeon).", "a search for a fragment's poses with the learned potential PET-MAD (85 atoms): 149 s on 16 vCPUs (Intel Xeon).", "r²SCAN+rVV10 single point on a slab in our DFT code, with a search for lower electronic states, 2 runs (80 to 85 atoms): 91 to 110 s each on 16 vCPUs (AMD EPYC).", "optB88-vdW single point on a slab in our DFT code, with a search for lower electronic states, 2 runs (80 to 85 atoms): 42 to 45 s each on 16 vCPUs (AMD EPYC, Intel Xeon).", "RPBE single point on a slab in our DFT code, with a search for lower electronic states, 2 runs (80 to 85 atoms): 26 to 141 s each on 16 vCPUs (Intel Xeon).", "rev-vdW-DF2 force constants of an adsorbate by finite differences in our DFT code (85 atoms): 679 s on 16 vCPUs (Intel Xeon)."]}